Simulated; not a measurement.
{"formula": "LiDySe2", "space_group": "R-3m", "property": "effective masses", "method": {"name": "r²SCAN without spin–orbit coupling or phonons, as the bare bands' conductivity masses, averaged over each edge's carriers at 300 K", "program": "Our DFT code and BoltzTraP2 26.3.1", "known_error": "We have no test with 4f electrons in the core, and in our tests against HSE06 with spin–orbit coupling, r²SCAN's mean masses were 8% off for the electrons of 12 semiconductors and 13% off for the holes of nine, which were mostly too light."}, "notes": ["A carrier's mass is the harmonic mean over directions.", "The distance to the next band is the least at one k-point, among the states within 0.1 eV of the edge.", "Real 4f levels, which are left out, can lie within the gap, and then take the place of a band edge.", "Coordinates of k are in the reciprocal axes of the conventional cell.", "The remaining notes are on the crystal's structure and ground state.", "Dy is calculated as trivalent, with its 4f electrons held in the core, so their moment and levels are left out. Its PAW file is pslibrary's, regenerated with an added f projector that was set by agreement with VASP.", "The gap in r²SCAN is typically 20 to 30% too narrow, by our tests."], "caution": "The crystal's structure or ground state is in some doubt; see the notes after the results.", "structure": {"cell": {"a": 4.054, "c": 19.463}, "sites": [["Li", "3a", 0, 0, 0], ["Dy", "3b", 0, 0, 0.5], ["Se", "6c", 0, 0, 0.2504]], "relaxed_in": "r²SCAN", "starting_structure": "a calculated one from the Materials Project"}, "values": {"electron_mass_mₑ": 0.44, "electron_masses_by_direction_mₑ": {"in the ab plane": 0.41, "along c": 0.54}, "electron_density_of_states_mass_mₑ": 1.1, "effective_density_of_conduction_states_at_300_K_per_cm3": 3.1e+19, "conduction_bottom_at": "zone-boundary point k = (0, 0.5, 1)", "distance_to_the_next_conduction_band_eV": 2.66, "hole_mass_mₑ": 0.77, "hole_masses_by_direction_mₑ": {"in the ab plane": 1.9, "along c": 0.35}, "hole_density_of_states_mass_mₑ": 2.1, "effective_density_of_valence_states_at_300_K_per_cm3": 7.8e+19, "valence_top_at": "near k = (0.06, 0.02, 0)", "distance_to_the_next_valence_band_eV": 0.02}, "ground_state": {"method": "r²SCAN", "program": "our DFT code", "energy_above_hull_meV_per_atom": 0, "magnetic_order_without_4f_moments": "none"}, "notes_on_the_results": {"notes": ["The remaining notes are on the crystal's structure and ground state.", "Learned potentials relaxed some other structures of this formula and put them higher, and DFT didn't calculate them, so one may still be lower."]}, "run_times": {"this_property": ["Our DFT code, r²SCAN single point with band energies, 7 runs (4 atoms, 108 k-points): from 4 s (bands at 228 k-points) to 9 s (bands at 320 k-points) on 4 vCPUs (AMD EPYC), summing to 45 s.", "BoltzTraP2, band interpolation and Boltzmann transport (4 atoms, 4 bands, 755 irreducible k-points): 30 s on 4 vCPUs (Intel Xeon).", "Together these used 5.0 vCPU-minutes."]}}